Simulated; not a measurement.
{"formula": "Ti5Sn2C3", "space_group": "R-3m", "property": "orbital make-up of the electronic states", "method": {"name": "r²SCAN, with Löwdin's projections of the states", "program": "our DFT code", "known_error": "In our tests on 61 crystals, our DFT code and VASP agreed within 0.05 eV on a centre and 1 point on a share nine times in ten, but another choice of orbitals often changes a share by 10 to 60% of itself, and typically moves a centre by 0.1 eV, or by 0.3 for an early metal's d and 0.7 for a metal's p."}, "notes": ["Our DFT code projects the states on free atoms' orbitals, made orthogonal by Löwdin's method, and our own script averages over energy, so counts and shares are approximate.", "A shell's centre is the mean energy of the middle 80% of its filled states, over all its element's atoms, and its marks are the means around their 10% and 90% points. Its count includes its share of the bonds, so a formally empty shell has one too.", "Energies are from the Fermi level, and states are counted down to −17 eV. A shell may have gaps between its marks, so its centre is a mean and needn't be a level. Weight in a distant band can pull a mark far out, and the centre too.", "Densities of states are of both spins, and are converged to about 5%, except beside narrow peaks and in dips. Those at the Fermi level are averaged over about 0.1 eV, so beside a steep edge they take in its tail.", "The rest of the states lies in shells that aren't named, such as most elements' outer s, or in no orbital, as between the atoms. Most metals' empty p shells aren't projected on, so their neighbours' counts and shares take in part of that weight.", "These states are calculated without spin–orbit coupling, which would split Sn 5p."], "values": {"filled_shells": {"Ti 3d": {"electrons_per_atom": 2.8, "centre_eV": -2.8, "lower_mark_eV": null, "upper_mark_eV": -0.6}, "Sn 5s": {"electrons_per_atom": 1.4, "centre_eV": -7.86, "lower_mark_eV": -10.9, "upper_mark_eV": -3.3}, "Sn 5p": {"electrons_per_atom": 2.9, "centre_eV": null, "lower_mark_eV": null, "upper_mark_eV": -1.6}, "C 2p": {"electrons_per_atom": 3.4, "centre_eV": -3.65, "lower_mark_eV": -5.1, "upper_mark_eV": -2.5}}, "states_at_the_fermi_level_per_eV_per_atom": 0.33, "mean_states_per_eV_per_atom_in_ranges_from_the_fermi_level": {"−1.5 to 0 eV": 0.29, "−0.3 to 0 eV": 0.27, "0 to 0.3 eV": 0.41, "0 to 1.5 eV": 0.69}, "shares_at_the_fermi_level_percent": {"Ti 3d": 82, "Sn 5p": 9, "C 2p": 4, "Sn 5s": 1, "the rest": 4}, "states_at_the_fermi_level_per_eV_per_atom_of_its_element": {"Ti 3d": 0.55, "Sn 5s": 0.017, "Sn 5p": 0.16, "C 2p": 0.039}}, "structure": {"cell": {"a": 3.149, "c": 48.572}, "sites": [["Ti", "3a", 0, 0, 0], ["Ti", "6c", 0, 0, 0.1895], ["Ti", "6c", 0, 0, 0.2855], ["Sn", "6c", 0, 0, 0.0957], ["C", "3b", 0, 0, 0.5], ["C", "6c", 0, 0, 0.3596]], "relaxed_in": "r²SCAN", "starting_structure": "a calculated one, made by putting other elements into a structure from the Materials Project or the Crystallography Open Database and relaxing it with the learned potential PET-OMat"}, "ground_state": {"method": "r²SCAN", "program": "our DFT code", "energy_above_hull_meV_per_atom": 0, "magnetic_order": "none"}, "notes_on_the_results": {"notes": ["Part of Sn 5p lies far down, among the s bands, which pull its lower mark down to −8.5 eV, and can pull its centre too, which comes out at −3.69 eV, so neither is given as a value.", "Part of Ti 3d lies far down, among the s bands, which pull its lower mark down to −7.1 eV, so that isn't given as a value.", "Within 1.5 eV of the Fermi level the density of states, per eV and atom and averaged over about 0.1 eV, is highest (1.01) at +1.20 eV. Within 1.5 eV of the Fermi level it is lowest (0.24) at −0.70 eV."]}, "run_times": {"this_property": ["Our DFT code, r²SCAN single point with density of states (10 atoms, 13×13×13 k-mesh, 24×24×24 k-mesh for the density of states): 62 s on 16 vCPUs (AMD EPYC)."]}}